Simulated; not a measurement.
{"material": "amorphous Zr₀.₉Al₀.₁O₁.₉₅ on 3C-SiC", "family": "amorphous insulators on silicon, germanium and other cubic channels", "design": {"channel": "3C-SiC", "host": "Zr", "guest": "Al", "share": 0.1, "nitrogen": 0}, "what": "one cell of amorphous Zr₀.₉Al₀.₁O₁.₉₅", "formula": "Al4Zr31O68", "method": "Quenched from the melt with the learned potential PET-MAD, which also gave the vibrations, and relaxed with its cell in r²SCAN (our DFT code). The gap with vibrations is from one snapshot, so its difference from the gap at rest is noisy. A gap is at Γ. It passes over one filled level for every 20 anions, and up to as many empty ones that are spread over fewer than ten atoms. The optical permittivity is from r²SCAN in VASP.", "check_against_measurements": {"summary": "This method failed its check, against internal photoemission from one group on 12 channels and photoemission from seven groups on silicon. Between channels, a change in the insulator's conduction edge over the channel's valence edge was 0.68 eV off (root mean square), where 0.5 was allowed and predicting no change gives 0.70. A change of insulator was 0.69 eV off for electrons, against 0.64, and 0.87 for holes, against 0.92. Without silica, both were about twice as far off as predicting no change. Against internal photoemission, the conduction edges of insulators other than silica lay 0.5 eV too low on silicon, on average, and 0.5 eV too high on germanium. Barriers for holes were 0.7 eV too high on average, and Al₂O₃'s and HfO₂'s on silicon 0.9 to 2.3 eV too high. Nine of the alloy channels weren't compared, SiGe among them. The channel's gap, which the barrier for electrons subtracts, is unchecked, as are the density, the permittivity and the bonds.", "properties": {}}, "caveats": ["By our own rule, a cell is partly crystallised if its cations' strongest Bragg peak is over half a perfect crystal's. Glassy ones have 0.15 to 0.4 of it, and some lie between.", "The hybrid's gaps of these glasses can miss those of real films by about 2 eV either way. Silica's is 9.9 eV against a measured 8.9 (Afanas'ev and Stesmans, 2000)."], "quench_ps": 14.1, "partly_crystallised": false, "density_g_cm3": 5.006, "optical_permittivity_zz": 4.252, "gap_ev": {"r2scan": 4.137, "hse06": 5.227, "dielectric_dependent_pbe0": 5.854, "dielectric_dependent_pbe0_with_vibrations": 5.623}, "cations": {"Al": {"anions_around": 4.5, "median_bond_angstrom": 1.785}, "Zr": {"anions_around": 6.484, "median_bond_angstrom": 2.133}}, "largest_force_left_ev_angstrom": 0.054, "structure_from_learned_potential": {"lattice_angstrom": [[11.027, 0.0, 0.0], [0.0, 11.027, 0.0], [0.0, 0.0, 11.027]], "sites_fractional": [["O", 0.5336, 0.9528, 0.2401], ["O", 0.8293, 0.7096, 0.6148], ["O", 0.5293, 0.8066, 0.5454], ["O", 0.6672, 0.2823, 0.5589], ["Zr", 0.2896, 0.4983, 0.0383], ["Zr", 0.4747, 0.9366, 0.4164], ["O", 0.0497, 0.7834, 0.6882], ["Zr", 0.0025, 0.1489, 0.3375], ["O", 0.6808, 0.247, 0.2716], ["O", 0.3087, 0.1641, 0.6463], ["Zr", 0.0451, 0.1193, 0.7103], ["O", 0.8784, 0.129, 0.1915], ["Zr", 0.1354, 0.4039, 0.2581], ["O", 0.0018, 0.9266, 0.0959], ["O", 0.3032, 0.5073, 0.2294], ["Zr", 0.5245, 0.6376, 0.4474], ["Zr", 0.5915, 0.03, 0.9163], ["Zr", 0.5342, 0.3381, 0.9135], ["O", 0.7152, 0.9468, 0.6739], ["Zr", 0.5415, 0.3698, 0.2076], ["O", 0.3102, 0.4305, 0.6287], ["Zr", 0.2544, 0.6814, 0.3095], ["O", 0.9758, 0.0027, 0.8404], ["Al", 0.2175, 0.4999, 0.5107], ["O", 0.3165, 0.0124, 0.4356], ["O", 0.3407, 0.3447, 0.9273], ["O", 0.1154, 0.5673, 0.3775], ["O", 0.2597, 0.8614, 0.8805], ["O", 0.1685, 0.2042, 0.2822], ["O", 0.653, 0.3091, 0.0535], ["Zr", 0.2819, 0.3044, 0.757], ["O", 0.333, 0.7367, 0.1231], ["O", 0.6271, 0.6875, 0.3042], ["Zr", 0.8838, 0.0281, 0.0083], ["O", 0.0873, 0.5427, 0.6018], ["O", 0.9706, 0.8028, 0.445], ["O", 0.0992, 0.5387, 0.1099], ["O", 0.124, 0.772, 0.2183], ["O", 0.5804, 0.5472, 0.602], ["O", 0.214, 0.7808, 0.4645], ["Zr", 0.2682, 0.1914, 0.4556], ["Zr", 0.7407, 0.5742, 0.6991], ["Zr", 0.1075, 0.9137, 0.5073], ["Al", 0.7473, 0.6219, 0.2117], ["O", 0.575, 0.4479, 0.3896], ["O", 0.4212, 0.7719, 0.3378], ["O", 0.0911, 0.1322, 0.5138], ["Zr", 0.8248, 0.3075, 0.1313], ["O", 0.4767, 0.4609, 0.0603], ["Zr", 0.7551, 0.3613, 0.4113], ["Zr", 0.1688, 0.7041, 0.8111], ["O", 0.8194, 0.499, 0.5074], ["O", 0.49, 0.9535, 0.7625], ["O", 0.4305, 0.2659, 0.4428], ["O", 0.0709, 0.7456, 0.9531], ["O", 0.2987, 0.602, 0.8906], ["O", 0.2055, 0.1437, 0.8633], ["O", 0.6248, 0.6515, 0.0889], ["Zr", 0.5087, 0.7787, 0.1623], ["Zr", 0.7584, 0.108, 0.5826], ["O", 0.4757, 0.3101, 0.7382], ["O", 0.6971, 0.056, 0.0664], ["O", 0.354, 0.5761, 0.4556], ["Al", 0.0314, 0.4535, 0.7197], ["O", 0.192, 0.3352, 0.0915], ["O", 0.6286, 0.7231, 0.7772], ["O", 0.8687, 0.1962, 0.7077], ["O", 0.8464, 0.6995, 0.0945], ["Zr", 0.2949, 0.1851, 0.0601], ["Zr", 0.7038, 0.7393, 0.9498], ["O", 0.4281, 0.2357, 0.1716], ["O", 0.6635, 0.4424, 0.8334], ["O", 0.0933, 0.3076, 0.7248], ["O", 0.8454, 0.1847, 0.4398], ["O", 0.0736, 0.5381, 0.846], ["O", 0.6283, 0.0405, 0.4451], ["Zr", 0.9458, 0.8217, 0.2581], ["O", 0.7781, 0.9046, 0.9041], ["O", 0.8774, 0.6484, 0.3116], ["Zr", 0.4969, 0.3738, 0.568], ["O", 0.8745, 0.4432, 0.7297], ["Zr", 0.9522, 0.6287, 0.4806], ["O", 0.2519, 0.0162, 0.0986], ["O", 0.6616, 0.1888, 0.8436], ["O", 0.8697, 0.4313, 0.9956], ["O", 0.0424, 0.9758, 0.3363], ["O", 0.8412, 0.6628, 0.8503], ["Zr", 0.8873, 0.8591, 0.7326], ["Zr", 0.1822, 0.8578, 0.0634], ["Zr", 0.9678, 0.5872, 0.9955], ["Zr", 0.3107, 0.0129, 0.7879], ["O", 0.9516, 0.3433, 0.2773], ["Al", 0.5874, 0.8494, 0.6876], ["O", 0.438, 0.1227, 0.9374], ["O", 0.79, 0.9102, 0.2643], ["O", 0.1754, 0.9778, 0.6747], ["O", 0.5577, 0.8603, 0.0011], ["O", 0.8926, 0.2088, 0.9721], ["Zr", 0.6928, 0.056, 0.2564], ["O", 0.7395, 0.4598, 0.2255], ["Zr", 0.8054, 0.3116, 0.8435], ["O", 0.9312, 0.9921, 0.6055], ["O", 0.1895, 0.3629, 0.4343]]}, "structure_after_r2scan": {"lattice_angstrom": [[10.987, 0.201, -0.058], [0.201, 11.037, -0.017], [-0.058, -0.017, 11.01]], "sites_fractional": [["O", 0.533, 0.9522, 0.238], ["O", 0.8278, 0.713, 0.6167], ["O", 0.5383, 0.8071, 0.542], ["O", 0.664, 0.2863, 0.559], ["Zr", 0.2841, 0.4935, 0.0377], ["Zr", 0.4811, 0.9365, 0.4135], ["O", 0.0515, 0.7845, 0.6868], ["Zr", 0.0047, 0.1501, 0.3387], ["O", 0.68, 0.2503, 0.2732], ["O", 0.3175, 0.1574, 0.6499], ["Zr", 0.0458, 0.1199, 0.7129], ["O", 0.8763, 0.1295, 0.1924], ["Zr", 0.1362, 0.4015, 0.2594], ["O", 0.0008, 0.9225, 0.0948], ["O", 0.3069, 0.4991, 0.2314], ["Zr", 0.5266, 0.6389, 0.4453], ["Zr", 0.5927, 0.0314, 0.9085], ["Zr", 0.5364, 0.3534, 0.9121], ["O", 0.7128, 0.9543, 0.6785], ["Zr", 0.536, 0.3715, 0.2089], ["O", 0.302, 0.4281, 0.6307], ["Zr", 0.256, 0.6783, 0.3101], ["O", 0.9753, 0.0022, 0.8425], ["Al", 0.2135, 0.4996, 0.5103], ["O", 0.3227, 0.0144, 0.4313], ["O", 0.3419, 0.3373, 0.9312], ["O", 0.1184, 0.5689, 0.379], ["O", 0.2578, 0.852, 0.8789], ["O", 0.1719, 0.2006, 0.2847], ["O", 0.654, 0.3172, 0.0543], ["Zr", 0.2852, 0.2974, 0.7585], ["O", 0.3326, 0.7334, 0.1223], ["O", 0.6291, 0.691, 0.3036], ["Zr", 0.8816, 0.0282, 0.0097], ["O", 0.0827, 0.5439, 0.6029], ["O", 0.9663, 0.8047, 0.446], ["O", 0.1013, 0.5394, 0.1127], ["O", 0.1246, 0.7701, 0.2182], ["O", 0.5805, 0.5506, 0.6025], ["O", 0.214, 0.7812, 0.4627], ["Zr", 0.2696, 0.1898, 0.4615], ["Zr", 0.742, 0.5765, 0.6981], ["Zr", 0.1035, 0.9125, 0.5102], ["Al", 0.7491, 0.6219, 0.2119], ["O", 0.572, 0.4507, 0.3885], ["O", 0.4204, 0.7709, 0.3377], ["O", 0.0924, 0.13, 0.5146], ["Zr", 0.8251, 0.3103, 0.1331], ["O", 0.4735, 0.4658, 0.0603], ["Zr", 0.7537, 0.3641, 0.4135], ["Zr", 0.1712, 0.6968, 0.81], ["O", 0.8176, 0.5027, 0.5086], ["O", 0.4883, 0.9493, 0.7598], ["O", 0.4261, 0.2714, 0.4439], ["O", 0.0723, 0.7395, 0.9516], ["O", 0.3036, 0.5947, 0.8899], ["O", 0.2001, 0.1439, 0.8596], ["O", 0.6264, 0.6513, 0.087], ["Zr", 0.5074, 0.779, 0.1592], ["Zr", 0.7564, 0.1127, 0.5799], ["O", 0.4752, 0.3212, 0.7381], ["O", 0.6921, 0.0622, 0.0621], ["O", 0.3573, 0.5699, 0.4619], ["Al", 0.0325, 0.4513, 0.7193], ["O", 0.1899, 0.3313, 0.0917], ["O", 0.631, 0.7261, 0.7768], ["O", 0.8659, 0.1963, 0.711], ["O", 0.8474, 0.6971, 0.0944], ["Zr", 0.2966, 0.1804, 0.0611], ["Zr", 0.7054, 0.7405, 0.9509], ["O", 0.4335, 0.2331, 0.1676], ["O", 0.6647, 0.4518, 0.8341], ["O", 0.0953, 0.3048, 0.7176], ["O", 0.8486, 0.1911, 0.4436], ["O", 0.0805, 0.5294, 0.8479], ["O", 0.6333, 0.0419, 0.4407], ["Zr", 0.9459, 0.8207, 0.2581], ["O", 0.7793, 0.9044, 0.9047], ["O", 0.879, 0.6493, 0.3114], ["Zr", 0.4875, 0.3852, 0.5659], ["O", 0.8761, 0.4418, 0.7327], ["Zr", 0.9485, 0.632, 0.4828], ["O", 0.2485, 0.0124, 0.0917], ["O", 0.6561, 0.1966, 0.8484], ["O", 0.8718, 0.4314, 0.9982], ["O", 0.039, 0.9747, 0.3371], ["O", 0.8449, 0.661, 0.8512], ["Zr", 0.8893, 0.8638, 0.7348], ["Zr", 0.1808, 0.8534, 0.0616], ["Zr", 0.9685, 0.5844, 0.9934], ["Zr", 0.3099, 0.0048, 0.7944], ["O", 0.9545, 0.3424, 0.2763], ["Al", 0.5919, 0.8511, 0.6846], ["O", 0.4289, 0.1064, 0.9331], ["O", 0.7882, 0.9112, 0.2501], ["O", 0.176, 0.9768, 0.6753], ["O", 0.5609, 0.8637, 0.0019], ["O", 0.8917, 0.2084, 0.974], ["Zr", 0.6885, 0.0592, 0.2499], ["O", 0.7403, 0.4617, 0.2305], ["Zr", 0.8049, 0.3129, 0.8451], ["O", 0.9296, 0.9937, 0.6069], ["O", 0.183, 0.3611, 0.4373]]}, "run_times": ["r²SCAN and HSE06 on the channel's crystal in our DFT code (8 atoms): 9 s on 16 vCPUs (AMD EPYC).", "melt, quench and vibrations of the glass with PET-MAD, 6 runs (103 atoms): 2,084 to 2,220 s each on 4 vCPUs (AMD EPYC).", "r²SCAN relaxation of the glass in our DFT code, 6 runs (103 atoms): 127 to 911 s each on 16 vCPUs (AMD EPYC, Intel Xeon).", "levels of the glass in our DFT code, once with HSE06 and twice with dielectric-dependent PBE0, 6 runs (103 atoms): 203 to 425 s each on 16 vCPUs (AMD EPYC, Intel Xeon).", "melt and quench of the insulator on the channel with PET-MAD, 10 runs (221 atoms): 503 to 1,249 s each on 16 vCPUs (AMD EPYC, Intel Xeon).", "r²SCAN relaxation of the stack in our DFT code, 10 runs (221 atoms): 75 to 328 s each on 16 vCPUs (AMD EPYC, Intel Xeon)."]}